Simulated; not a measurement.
{"material": "A free film of monoclinic (P2₁/c) Hf0.5Zr0.5O2 with (-101) faces, 8 layers of cations thick, at its crystal's own lattice, with 1 × (O replaced by NH) on each face of the cell", "series": ["A free film of monoclinic (P2₁/c) Hf0.5Zr0.5O2 with (-101) faces, 8 layers of cations thick, at its crystal's own lattice, with both faces ended alike. What changes is the ending.", "A free film of a compound in the phase monoclinic (P2₁/c) with (-101) faces, 8 layers of cations thick, at its crystal's own lattice, with 1 × (O replaced by NH) on each face of the cell. What changes is the compound.", "A free film of Hf0.5Zr0.5O2 with faces that come from the fluorite cube's {110}, 8 layers of cations thick, at its crystal's own lattice, with 1 × (O replaced by NH) on each face of the cell. What changes is the phase and its face.", "A free film of monoclinic (P2₁/c) Hf0.5Zr0.5O2 with (-101) faces, 8 layers of cations thick, at its crystal's own lattice, with n × (O replaced by NH) on each face of the cell. What changes is the number n."], "method": "Plane-wave PAW DFT in VASP 6.6.1, with static nuclei and a 600 eV cutoff, on a neutral periodic film of Hf8Zr8O30N2H2 with 14 Å of vacuum and a dipole correction. It was cut from the crystal's r²SCAN+rVV10 structure (indexed on a cell of 5.107, 5.209 and 5.268 Å at 90.0°, 99.2° and 90.0°), with a face of 5.209 × 6.726 Å at 90.0°. Hf and Zr fill alternate planes, which cross the film. Energies are on a 2×1 k-mesh that is shifted off Γ. Levels are on a 2×2 one with Γ, which can miss a band's edge, and so are HSE06's energies, as differences from r²SCAN+rVV10's. One-shot HSE06 is HSE06's energy and levels on r²SCAN+rVV10's orbitals, without self-consistency. There is no vibrational energy, substrate or electrode. The learned potential PET-MAD, with an electrostatic term of ours, relaxed 572 arrangements of a face on 2 cuts of the crystal, with the inside held, and then 42 whole films. With its steps, r²SCAN+rVV10 relaxed 2 structures, and this is the lowest that keeps the phase. The others ended +0.09 eV from it. No larger cell was searched, and no other phase unless the film fell into it. Every atom was free, with no symmetry. The other functionals' values are single points on that structure and on its crystal's. By our own marks, a film keeps its phase if at most a twentieth of its middle layers' bonds break, as few are new, and as vectors they lie within 0.42 Å of the crystal's on average. A bond that moves by over 1.2 Å counts as broken.", "known_errors": ["We have no measured energy for this sort of ending.", "The crystals' ionisation energies in HSE06, one-shot or self-consistent, against 9 from photoemission on oxides and GaN: 7% off on average (our mark is 10%), and 3 are too large in size; the changes between them are 71% off (mark 50%), and 24 of 27 go the right way. This missed our marks.", "A search with twice the effort, from another seed, found a lower form, by over 0.02 J/m², in 3 of 34 films with an ending or moved ions that keep their phase. The largest gain was 0.09 J/m², or 8% of their mean surface energy.", "The records give the forms so found, but a film with no such start may have missed as much.", "With hydrogen on the faces, the levels depend on which of several nearly tied arrangements is lowest. In 33 of our first 94 watered films with several forms, those within 0.1 eV of each other differed by over 0.5 eV in the vacuum's step, and by up to 1.9 eV, or 30% of an ionisation energy.", "In PBEsol, Quantum ESPRESSO's energies for each area differ from VASP's by 1.1% on average, in 82 of our bare films.", "On average over the 306 of our bare Hf0.5Zr0.5O2 films that had both, one-shot HSE06 differs from self-consistent HSE06 by 0.2% in the energy for each area, +0.05 eV (+0.6%) in the ionisation energy and +0.13 eV (+2.4%) in the gap."], "thickness_at_the_crystal's_density_nm": 1.58, "r²SCAN+rVV10_phase": "Of the 78 bonds that its middle has as cut, it has broken 0, and it has made 0 new. As vectors they lie 0.07 Å from the crystal's. The coordination there is 6.7. So it keeps its phase.", "energies": {"about": "The film's energy over that of its crystal and the gases, for the area of its two faces, so it's their mean. The cell takes up 2 NH3 and gives off 2 H2O, as free molecules at 0 K.", "surface_energy_J_per_m2": {"r²SCAN+rVV10": 2.204, "r²SCAN": 1.988, "PBEsol": 1.852, "LDA": 2.061, "one-shot HSE06": 1.827, "HSE06": 1.822, "spread_as_percent_of_the_main_value": 17}, "the_compound's_usual_phase": "monoclinic (P2₁/c)", "the_film's_energy_over_that_phase's_crystal_and_the_gases_meV_per_cation": {"r²SCAN+rVV10": 602.4, "r²SCAN": 543.3, "PBEsol": 506.2, "LDA": 563.4, "one-shot HSE06": 499.4, "HSE06": 498.0}, "coverage": "2.85 × (O replaced by NH) per nm²", "energy_of_the_change_from_the_bare_film_eV": {"for": "each (O replaced by NH)", "r²SCAN+rVV10": 1.045, "r²SCAN": 1.006, "PBEsol": 0.982, "LDA": 1.056, "one-shot HSE06": 0.902, "HSE06": 0.899, "methods_agree_on_the_sign": "yes"}}, "r²SCAN+rVV10_stress": {"about": "The film's stress beyond its crystal's, as the mean of its two faces. It's positive where a face would shrink, and x is along the cell's first axis.", "surface_stress_N_per_m": {"xx": -1.88, "yy": 4.44, "xy": -0.01}}, "levels_eV": {"the_top's_vacuum_over_the_bottom's": {"r²SCAN+rVV10": -0.01, "r²SCAN": -0.01, "PBEsol": -0.01, "LDA": -0.01, "HSE06": -0.01}, "about_the_edges": "Against the vacuum beside each face. The film's own edges are its last filled and first empty levels, wherever in the film they lie. The crystal's edges are those of the bulk, placed by the mean potential at the middle layers' cations, so they leave out surface states and confinement.", "the_film's_own_edges": {"r²SCAN+rVV10": {"top": {"ionisation_energy": 5.65, "electron_affinity": 1.92}, "bottom": {"ionisation_energy": 5.65, "electron_affinity": 1.92}, "gap": 3.73}, "one-shot HSE06": {"top": {"ionisation_energy": 6.25, "electron_affinity": 1.46}, "bottom": {"ionisation_energy": 6.25, "electron_affinity": 1.47}, "gap": 4.78}, "HSE06": {"top": {"ionisation_energy": 6.2, "electron_affinity": 1.5}, "bottom": {"ionisation_energy": 6.21, "electron_affinity": 1.51}, "gap": 4.7}}, "the_crystal's_edges": {"r²SCAN+rVV10": {"top": {"ionisation_energy": 6.35, "electron_affinity": 2.08}, "bottom": {"ionisation_energy": 6.35, "electron_affinity": 2.09}, "gap": 4.27}, "one-shot HSE06": {"top": {"ionisation_energy": 7.08, "electron_affinity": 1.63}, "bottom": {"ionisation_energy": 7.09, "electron_affinity": 1.64}, "gap": 5.45}, "HSE06": {"top": {"ionisation_energy": 7.03, "electron_affinity": 1.68}, "bottom": {"ionisation_energy": 7.04, "electron_affinity": 1.68}, "gap": 5.35}}, "change_in_the_crystal's_ionisation_energy_from_the_bare_film_as_the_faces'_mean": {"r²SCAN+rVV10": -0.35, "one-shot HSE06": -0.36, "HSE06": -0.34, "methods_agree_on_the_sign": "yes"}}, "r²SCAN+rVV10_structure": {"about": "Coordinations are Hoppe's effective ones, with their weighted bond lengths. An anion's charge is Bader's, with its hydrogens'. A face's anions are those down to 1.2 Å under its outer layer of cations.", "space_group_within_0.05_A": "P2_1", "its_cut_leaves_two_like_faces": true, "the_crystal": {"coordination": 6.7, "bond_A": 2.134, "bader_charge_e": 2.66, "anions": ["4 O on 3 cations at 2.09 Å, -1.31 e", "4 O on 4 cations at 2.20 Å, -1.36 e"]}, "layers_of_cations_from_the_top": {"coordination": [5.2, 6.9, 6.7, 6.8, 6.8, 6.7, 6.8, 5.2], "bond_A": [2.097, 2.132, 2.138, 2.135, 2.135, 2.138, 2.132, 2.098], "bader_charge_e": [2.55, 2.66, 2.66, 2.67, 2.67, 2.66, 2.66, 2.55]}, "spacings_between_them_A": [1.81, 1.966, 1.992, 1.95, 1.99, 1.967, 1.813], "their_changes_from_the_crystal's_percent": [-8.5, -0.2, 0.7, -1.1, 0.6, -0.2, -8.3], "each_face's_anions_and_any_foreign_ones_inside": {"top": ["1 NH on 2 cations at 2.11 Å, -1.18 e", "4 O on 3 cations at 2.11 Å, -1.31 e"], "bottom": ["1 NH on 2 cations at 2.11 Å, -1.18 e", "4 O on 3 cations at 2.11 Å, -1.31 e"]}, "cell_A": [[5.209, 0.0, 0.0], [0.0, 6.726, 0.0], [0.0, 0.0, 31.9]], "fractional_positions": {"H": "0.6103 0.5428 0.7799; 0.1104 0.4538 0.2201", "N": "0.5323 0.5756 0.7515; 0.0322 0.4212 0.2485", "O": "0.7361 0.1245 0.7198; 0.2652 0.0723 0.7123; 0.8631 0.7956 0.6851; 0.3691 0.6556 0.6776; 0.7674 0.3882 0.6597; 0.2443 0.3244 0.6503; 0.6458 0.0626 0.6249; 0.1417 0.9044 0.6223; 0.7440 0.6420 0.5969; 0.2641 0.5737 0.5872; 0.3506 0.1632 0.5622; 0.8491 0.3168 0.5613; 0.7617 0.9051 0.5352; 0.2440 0.8372 0.5262; 0.1498 0.4167 0.5003; 0.6500 0.5798 0.4997; 0.7439 0.1595 0.4739; 0.2617 0.0915 0.4649; 0.3485 0.6799 0.4388; 0.8503 0.8335 0.4378; 0.7638 0.4231 0.4128; 0.2437 0.3547 0.4031; 0.6419 0.0925 0.3777; 0.1455 0.9341 0.3752; 0.7437 0.6727 0.3498; 0.2668 0.6086 0.3404; 0.8679 0.3418 0.3223; 0.3615 0.2012 0.3152; 0.7643 0.9245 0.2876; 0.2354 0.8723 0.2803", "Hf": "0.5360 0.8390 0.7167; 0.0431 0.6116 0.6433; 0.5440 0.3493 0.6010; 0.0426 0.1266 0.5224; 0.5425 0.8700 0.4777; 0.0436 0.6475 0.3990; 0.5426 0.3853 0.3567; 0.0352 0.1578 0.2833", "Zr": "0.4840 0.3462 0.7062; 0.9739 0.0938 0.6660; 0.4622 0.8717 0.5851; 0.9624 0.6114 0.5388; 0.4622 0.3852 0.4612; 0.9618 0.1253 0.4151; 0.4731 0.9031 0.3341; 0.9831 0.6508 0.2938"}}, "run_times": ["a crystal's r²SCAN+rVV10 relaxation in VASP, with steps from PET-MAD (12 atoms): 255 s on 16 vCPUs (AMD EPYC).", "a search of the faces with the learned potential PET-MAD, 6 runs (48 to 50 atoms): 152 to 491 s each on 16 vCPUs (AMD EPYC, Intel Xeon).", "a film's r²SCAN+rVV10 relaxation in VASP, with steps from PET-MAD, 8 runs (48 to 50 atoms): 436 to 1,293 s each on 16 vCPUs (AMD EPYC, Intel Xeon).", "relaxations with the learned potential PET-MAD, 2 runs (48 to 50 atoms): 29 to 52 s each on 8 vCPUs (AMD EPYC).", "a film's single points in VASP, in r²SCAN+rVV10, r²SCAN, PBEsol and the LDA, with Bader's charges by critic2, 2 runs (48 to 50 atoms): 437 to 1,067 s each on 16 vCPUs (AMD EPYC, Intel Xeon).", "a film's one-shot HSE06 single point in VASP, after one in r²SCAN+rVV10, 2 runs (48 to 50 atoms): 672 to 857 s each on 16 vCPUs (AMD EPYC, Intel Xeon).", "a film's HSE06 single point in VASP, after one in r²SCAN+rVV10, 2 runs (48 to 50 atoms): 4,838 to 5,377 s each on 32 vCPUs (AMD EPYC, Intel Xeon).", "a crystal's single points in VASP, in r²SCAN+rVV10, r²SCAN, PBEsol and the LDA, with Bader's charges by critic2 (12 atoms): 119 s on 8 vCPUs (Intel Xeon).", "a crystal's one-shot HSE06 single point in VASP, after one in r²SCAN+rVV10, 2 runs (12 atoms): 100 to 210 s each on 8 vCPUs (AMD EPYC, Intel Xeon).", "a crystal's HSE06 single point in VASP, after one in r²SCAN+rVV10 (12 atoms): 904 s on 16 vCPUs (AMD EPYC).", "a crystal's single points in VASP, in r²SCAN+rVV10, r²SCAN, PBEsol and the LDA, with Bader's charges by critic2 (12 atoms): 322 s on 16 vCPUs (AMD EPYC).", "a crystal's HSE06 single point in VASP, after one in r²SCAN+rVV10 (12 atoms): 929 s on 32 vCPUs (AMD EPYC).", "a molecule's r²SCAN+rVV10 relaxation in VASP, and its single points in the other functionals, 2 runs (3 to 4 atoms): 344 to 457 s each on 16 vCPUs (AMD EPYC, Intel Xeon)."]}